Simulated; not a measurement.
{"material": "amorphous Si₀.₉B₀.₁O₁.₁₉N₀.₅₁ on 4H-SiC", "family": "amorphous insulators on GaN and silicon carbide", "design": {"channel": "4H-SiC", "host": "Si", "guest": "B", "share": 0.1, "nitrogen": 0.3}, "what": "one cell of amorphous Si₀.₉B₀.₁O₁.₁₉N₀.₅₁", "formula": "B5N23O53Si40", "method": "Quenched from the melt with the learned potential PET-MAD, which also gave the vibrations, and relaxed with its cell in r²SCAN (our DFT code). The gap with vibrations is from one snapshot, so its difference from the gap at rest is noisy. A gap is at Γ. It passes over one filled level for every 20 anions, and up to as many empty ones that are spread over fewer than ten atoms. The optical permittivity is from r²SCAN in VASP.", "check_against_measurements": {"summary": "Barriers for holes were compared with 18 photoemission values from three groups, mostly of simple oxides on GaN. A change of insulator within one group's values was 0.63 eV off, against 1.03 eV for predicting no change, but among the metal oxides alone it was hardly better than predicting no change. Barriers for electrons failed the same check (1.6 eV off, no better than no change), and oxynitrides, the interface's own dipole and the other properties are unchecked.", "properties": {"barrier for holes": {"bar": "missed, with an error in a change of 0.63 eV, where 0.5 was allowed and predicting no change gives 1.03", "least_change_taken_as_resolved": "0.65 eV"}}, "failed": {"barrier for electrons": "an error in a change of 1.63 eV, against a bar of 0.50 and 1.60 for predicting no change"}}, "known_limit": "Against 12 measured cases on GaN and SiC, ten of this method's conduction edges were within about 0.8 eV, as often high as low. MgO's was about 3 eV too low, and that of an oxide of Al and Ti 1.5 eV too high. So a change in the barrier for electrons between insulators was no better than predicting none.", "caveats": ["By our own rule, a cell is partly crystallised if its cations' strongest Bragg peak is over half a perfect crystal's. Glassy ones have 0.15 to 0.4 of it, and some lie between.", "The hybrid's gaps of these glasses can miss those of real films by about 2 eV either way. Silica's is 9.9 eV against a measured 8.9 (Afanas'ev and Stesmans, 2000), and MgO's barriers on GaN are 2.3 eV for holes and 0.1 for electrons, against a measured 1.2 and 2.8 (Supardan and colleagues, 2019)."], "quench_ps": 13.8, "partly_crystallised": false, "density_g_cm3": 2.449, "optical_permittivity_zz": 2.563, "gap_ev": {"r2scan": 4.901, "hse06": 5.854, "dielectric_dependent_pbe0": 7.909, "dielectric_dependent_pbe0_with_vibrations": 7.596}, "cations": {"B": {"anions_around": 2.6, "median_bond_angstrom": 1.366}, "Si": {"anions_around": 4.075, "median_bond_angstrom": 1.659}}, "largest_force_left_ev_angstrom": 0.027, "structure_from_learned_potential": {"lattice_angstrom": [[11.698, 0.0, 0.0], [0.0, 11.698, 0.0], [0.0, 0.0, 11.698]], "sites_fractional": [["O", 0.267, 0.8058, 0.6846], ["O", 0.8484, 0.0568, 0.8812], ["O", 0.6355, 0.5345, 0.6483], ["Si", 0.1538, 0.2395, 0.9851], ["Si", 0.3073, 0.9113, 0.7696], ["Si", 0.9435, 0.1446, 0.4335], ["Si", 0.5483, 0.8826, 0.8896], ["O", 0.5299, 0.5848, 0.4849], ["O", 0.3379, 0.4176, 0.3554], ["N", 0.6208, 0.9929, 0.8216], ["Si", 0.2217, 0.3521, 0.3239], ["Si", 0.3392, 0.2207, 0.1568], ["Si", 0.6055, 0.0001, 0.6754], ["Si", 0.6988, 0.4674, 0.917], ["O", 0.9489, 0.0583, 0.5487], ["O", 0.5917, 0.448, 0.0043], ["Si", 0.5248, 0.2233, 0.5588], ["N", 0.4244, 0.6123, 0.8481], ["Si", 0.7613, 0.8344, 0.5703], ["O", 0.0874, 0.4846, 0.4816], ["O", 0.0857, 0.6711, 0.6536], ["Si", 0.0306, 0.5183, 0.3564], ["Si", 0.7798, 0.1092, 0.202], ["O", 0.7428, 0.3028, 0.411], ["Si", 0.197, 0.1429, 0.396], ["O", 0.4168, 0.8979, 0.8501], ["Si", 0.8969, 0.6793, 0.2211], ["O", 0.4372, 0.5801, 0.2654], ["N", 0.4461, 0.7768, 0.4065], ["N", 0.5318, 0.2113, 0.4129], ["O", 0.3935, 0.2068, 0.6015], ["O", 0.8997, 0.7614, 0.1062], ["Si", 0.7658, 0.9638, 0.8201], ["N", 0.6721, 0.0431, 0.1143], ["O", 0.0418, 0.5012, 0.7965], ["O", 0.2585, 0.4758, 0.7607], ["O", 0.726, 0.7365, 0.6565], ["Si", 0.4831, 0.3616, 0.0167], ["N", 0.9086, 0.0765, 0.1245], ["O", 0.599, 0.1224, 0.6209], ["N", 0.9486, 0.2863, 0.4745], ["O", 0.6275, 0.6743, 0.3002], ["Si", 0.1191, 0.6381, 0.0001], ["Si", 0.5358, 0.8823, 0.4617], ["Si", 0.0124, 0.6314, 0.7656], ["Si", 0.8985, 0.4865, 0.0768], ["O", 0.5246, 0.9146, 0.5992], ["Si", 0.5781, 0.1563, 0.1272], ["O", 0.0775, 0.7176, 0.8747], ["O", 0.5682, 0.8839, 0.0274], ["O", 0.2301, 0.5654, 0.9657], ["O", 0.9456, 0.3796, 0.1497], ["Si", 0.5105, 0.6456, 0.3636], ["O", 0.8823, 0.6596, 0.7714], ["Si", 0.4535, 0.1033, 0.3489], ["Si", 0.9803, 0.0292, 0.2533], ["Si", 0.1368, 0.799, 0.6376], ["N", 0.3295, 0.0759, 0.4241], ["N", 0.0282, 0.652, 0.2884], ["O", 0.2059, 0.9187, 0.8646], ["O", 0.5833, 0.334, 0.6101], ["O", 0.5362, 0.2299, 0.0141], ["O", 0.1271, 0.3284, 0.0865], ["Si", 0.8224, 0.401, 0.47], ["B", 0.0608, 0.3759, 0.1677], ["O", 0.6704, 0.8616, 0.2048], ["O", 0.8159, 0.4344, 0.9823], ["O", 0.8325, 0.7509, 0.3182], ["N", 0.1102, 0.4268, 0.268], ["O", 0.8929, 0.844, 0.5391], ["O", 0.7144, 0.5965, 0.8747], ["Si", 0.9931, 0.9324, 0.5788], ["O", 0.7167, 0.5076, 0.4638], ["N", 0.1279, 0.7469, 0.0952], ["N", 0.4045, 0.3602, 0.143], ["Si", 0.6839, 0.4069, 0.6729], ["Si", 0.1404, 0.4052, 0.7689], ["O", 0.8081, 0.388, 0.6138], ["O", 0.0532, 0.1464, 0.9595], ["B", 0.6364, 0.9266, 0.114], ["N", 0.6753, 0.84, 0.4519], ["O", 0.5267, 0.9872, 0.3737], ["N", 0.0399, 0.8888, 0.7162], ["O", 0.7461, 0.9568, 0.6613], ["O", 0.686, 0.382, 0.8086], ["Si", 0.7021, 0.7877, 0.3158], ["B", 0.631, 0.5437, 0.5301], ["O", 0.8993, 0.4838, 0.3807], ["Si", 0.9498, 0.0579, 0.9848], ["B", 0.337, 0.7846, 0.3642], ["Si", 0.07, 0.349, 0.5216], ["Si", 0.4382, 0.4402, 0.2616], ["N", 0.8541, 0.077, 0.3289], ["N", 0.4501, 0.1299, 0.2009], ["N", 0.0395, 0.8967, 0.2225], ["Si", 0.0123, 0.8409, 0.0894], ["Si", 0.6322, 0.2886, 0.3338], ["O", 0.3891, 0.3967, 0.9215], ["N", 0.6807, 0.2229, 0.2124], ["Si", 0.12, 0.7641, 0.2476], ["N", 0.5938, 0.7583, 0.8298], ["N", 0.2466, 0.2218, 0.2671], ["O", 0.1735, 0.1182, 0.546], ["O", 0.0103, 0.5549, 0.0246], ["N", 0.2385, 0.7769, 0.32], ["B", 0.5101, 0.6777, 0.8354], ["Si", 0.7446, 0.7104, 0.7966], ["O", 0.1036, 0.3405, 0.6541], ["O", 0.2753, 0.1866, 0.0337], ["O", 0.1577, 0.3109, 0.8678], ["Si", 0.0764, 0.872, 0.8546], ["O", 0.107, 0.8688, 0.5204], ["O", 0.1796, 0.2927, 0.4463], ["Si", 0.3293, 0.5144, 0.8745], ["Si", 0.3073, 0.1005, 0.5726], ["O", 0.3233, 0.0184, 0.6842], ["O", 0.5665, 0.4065, 0.3004], ["O", 0.7976, 0.8351, 0.8525], ["O", 0.8336, 0.5689, 0.1671], ["N", 0.005, 0.9216, 0.9699], ["N", 0.0635, 0.1024, 0.3505]]}, "structure_after_r2scan": {"lattice_angstrom": [[11.853, -0.099, -0.148], [-0.099, 11.94, 0.036], [-0.148, 0.036, 11.25]], "sites_fractional": [["O", 0.2625, 0.8045, 0.6793], ["O", 0.8516, 0.0492, 0.8708], ["O", 0.6466, 0.5347, 0.6422], ["Si", 0.141, 0.2349, 0.9928], ["Si", 0.308, 0.902, 0.7734], ["Si", 0.9477, 0.1468, 0.4346], ["Si", 0.5507, 0.873, 0.8892], ["O", 0.5574, 0.6027, 0.4696], ["O", 0.3406, 0.4229, 0.3633], ["N", 0.6219, 0.9828, 0.822], ["Si", 0.2261, 0.3541, 0.3319], ["Si", 0.3404, 0.2266, 0.1558], ["Si", 0.6077, 0.0031, 0.6725], ["Si", 0.6975, 0.4709, 0.9206], ["O", 0.9554, 0.0604, 0.553], ["O", 0.5919, 0.4538, 0.0102], ["Si", 0.5296, 0.2204, 0.5623], ["N", 0.4128, 0.6205, 0.8378], ["Si", 0.7597, 0.8391, 0.5646], ["O", 0.0919, 0.4798, 0.4935], ["O", 0.0778, 0.6756, 0.6461], ["Si", 0.0356, 0.5152, 0.3629], ["Si", 0.7795, 0.1123, 0.1954], ["O", 0.7451, 0.299, 0.4129], ["Si", 0.2012, 0.1431, 0.3977], ["O", 0.4187, 0.8851, 0.8548], ["Si", 0.8946, 0.6721, 0.2289], ["O", 0.443, 0.5765, 0.2588], ["N", 0.4471, 0.7772, 0.4011], ["N", 0.5349, 0.2033, 0.4122], ["O", 0.4029, 0.1962, 0.6088], ["O", 0.8984, 0.7553, 0.1109], ["Si", 0.7646, 0.9563, 0.8177], ["N", 0.6694, 0.052, 0.1002], ["O", 0.0297, 0.5066, 0.7907], ["O", 0.2434, 0.48, 0.7637], ["O", 0.7213, 0.7407, 0.6495], ["Si", 0.4825, 0.3691, 0.0145], ["N", 0.9067, 0.0732, 0.1186], ["O", 0.6101, 0.1286, 0.6305], ["N", 0.9515, 0.2845, 0.4766], ["O", 0.612, 0.7073, 0.2636], ["Si", 0.1175, 0.6387, 0.0071], ["Si", 0.5366, 0.8854, 0.4488], ["Si", 0.0052, 0.6353, 0.7605], ["Si", 0.8993, 0.4861, 0.0803], ["O", 0.5251, 0.9257, 0.5882], ["Si", 0.5754, 0.1605, 0.1167], ["O", 0.0739, 0.7155, 0.8763], ["O", 0.5772, 0.8764, 0.0317], ["O", 0.2292, 0.5723, 0.9729], ["O", 0.9402, 0.382, 0.1596], ["Si", 0.5156, 0.6575, 0.3471], ["O", 0.8777, 0.6643, 0.7654], ["Si", 0.4529, 0.1008, 0.3425], ["Si", 0.9793, 0.0293, 0.2537], ["Si", 0.1327, 0.8001, 0.6307], ["N", 0.3322, 0.0717, 0.4218], ["N", 0.0258, 0.6493, 0.2993], ["O", 0.2104, 0.9059, 0.8729], ["O", 0.5827, 0.3369, 0.6042], ["O", 0.5319, 0.2404, 0.0045], ["O", 0.0963, 0.2818, 0.115], ["Si", 0.8266, 0.3966, 0.4702], ["B", 0.0513, 0.3623, 0.1811], ["O", 0.7138, 0.8835, 0.1947], ["O", 0.8159, 0.4342, 0.9818], ["O", 0.8238, 0.7342, 0.3274], ["N", 0.1131, 0.4249, 0.2713], ["O", 0.8892, 0.8513, 0.5353], ["O", 0.7165, 0.5973, 0.8773], ["Si", 0.9928, 0.9342, 0.5773], ["O", 0.7273, 0.5034, 0.4543], ["N", 0.1229, 0.7473, 0.1039], ["N", 0.4047, 0.3623, 0.1436], ["Si", 0.6847, 0.4071, 0.6706], ["Si", 0.1266, 0.4118, 0.779], ["O", 0.8091, 0.3855, 0.6186], ["O", 0.0566, 0.135, 0.9443], ["B", 0.6499, 0.9346, 0.1062], ["N", 0.6745, 0.8479, 0.4413], ["O", 0.5236, 0.9844, 0.353], ["N", 0.0431, 0.8866, 0.7154], ["O", 0.7452, 0.9576, 0.6568], ["O", 0.6774, 0.3852, 0.8112], ["Si", 0.7079, 0.7969, 0.3035], ["B", 0.6478, 0.548, 0.5198], ["O", 0.9069, 0.477, 0.3834], ["Si", 0.952, 0.0515, 0.9776], ["B", 0.3348, 0.781, 0.371], ["Si", 0.0721, 0.3452, 0.5286], ["Si", 0.4405, 0.4398, 0.2673], ["N", 0.8564, 0.0814, 0.3276], ["N", 0.4486, 0.1339, 0.1909], ["N", 0.0349, 0.8954, 0.2315], ["Si", 0.0074, 0.8369, 0.0945], ["Si", 0.6328, 0.2848, 0.3342], ["O", 0.3886, 0.4091, 0.9175], ["N", 0.6793, 0.2223, 0.2087], ["Si", 0.1146, 0.7642, 0.2611], ["N", 0.5923, 0.7518, 0.8266], ["N", 0.2565, 0.2278, 0.2751], ["O", 0.1834, 0.1163, 0.5503], ["O", 0.012, 0.5523, 0.03], ["N", 0.2314, 0.7693, 0.341], ["B", 0.5047, 0.6764, 0.8292], ["Si", 0.7415, 0.7092, 0.7946], ["O", 0.0971, 0.3321, 0.6685], ["O", 0.2695, 0.1965, 0.0304], ["O", 0.1359, 0.3339, 0.8958], ["Si", 0.0797, 0.8672, 0.8586], ["O", 0.1, 0.8726, 0.5116], ["O", 0.1817, 0.2932, 0.456], ["Si", 0.3226, 0.5227, 0.875], ["Si", 0.3151, 0.0932, 0.5755], ["O", 0.328, 0.0107, 0.6905], ["O", 0.5657, 0.4013, 0.3084], ["O", 0.794, 0.8313, 0.8551], ["O", 0.8317, 0.5655, 0.1686], ["N", 0.005, 0.9175, 0.971], ["N", 0.0657, 0.1067, 0.3489]]}, "run_times": ["r²SCAN and HSE06 on the channel's crystal in our DFT code (8 atoms): 8 s on 16 vCPUs (Intel Xeon).", "melt, quench and vibrations of the glass with PET-MAD, 6 runs (121 atoms): 959 to 3,407 s each on 4 vCPUs (AMD EPYC, Intel Xeon).", "r²SCAN relaxation of the glass in our DFT code, 6 runs (121 atoms): 164 to 285 s each on 16 vCPUs (AMD EPYC, Intel Xeon).", "levels of the glass in our DFT code, once with HSE06 and twice with dielectric-dependent PBE0, 6 runs (121 atoms): 162 to 346 s each on 16 vCPUs (AMD EPYC, Intel Xeon).", "melt and quench of the insulator on the channel with PET-MAD, 10 runs (289 atoms): 600 to 1,843 s each on 16 vCPUs (Intel Xeon).", "r²SCAN relaxation of the stack in our DFT code, 10 runs (385 atoms): 162 to 666 s each on 16 vCPUs (AMD EPYC, Intel Xeon)."]}